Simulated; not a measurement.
{"formula": "MnAl", "space_group": "Pmma", "property": "altermagnetism and spin splitting", "method": {"name": "r²SCAN", "program": "dft", "known_error": "Its classing of a given order agreed with a second analysis for all 137 antiferromagnets in our tests, so it is as sure as the calculated order and structure."}, "notes": ["The remaining notes are on the crystal's structure and ground state.", "r²SCAN can give a metal moments that are too large, or that the real one lacks, and can choose the wrong order.", "r²SCAN's large moments on Mn made several metals' volumes over 5% too large in our tests."], "caution": "The crystal's structure or ground state is in some doubt; see the notes after the results.", "values": {"is_altermagnet": false, "largest_spin_moment_within_a_sphere_μB": 3.32}, "measured": ["Measured on MnAl (τ, P4/mmm): ordered moment 1.94 μB (for Mn)."], "structure": {"cell": {"a": 4.36, "b": 2.838, "c": 4.546}, "sites": [["Mn", "2e", 0.25, 0, 0.1928], ["Al", "2f", 0.25, 0.5, 0.6932]], "relaxed_in": "r²SCAN", "starting_structure": "a calculated one from the Open Quantum Materials Database"}, "ground_state": {"method": "r²SCAN", "program": "dft", "energy_above_hull_meV_per_atom": 32, "magnetic_order": "antiferromagnetic"}, "notes_on_the_results": {"notes": ["In the calculated order, spins are parallel out to 2.84 Å, and opposed in all of the Mn–Mn pairs at 3.54 Å and in none at 3.98 Å. The real crystal's pattern can be another.", "It isn't an altermagnet, since a translation takes one spin's atoms to the other's, which makes the two spins' bands the same at every k-point. None of the orders that were searched is one.", "The remaining notes are on the crystal's structure and ground state.", "The crystal lies 32 meV per atom above another structure of this formula, one from the Materials Project in space group P4/mmm."]}}